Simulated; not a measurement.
{"title": "NH₃(g) → NH₂* + H*, at neighbouring atoms of two dimers in one row (bare Ge and bare Sn) on Ge(001)-2×1", "sort": "dissociative adsorption", "process": "epitaxy on Ge from the vapour, or its doping, pretreatment or contamination", "equation": "NH₃(g) → NH₂* + H*", "surface": "Ge(001)-2×1: rows of dimers, eight to a cell. It is clean. The site is neighbouring atoms of two dimers in one row (Ge and Sn), which are bare. In the equation, * marks a group on the surface.", "molecules": ["ammonia"], "series": [{"series": "dissociative adsorption, as the site's atoms change (reaction: NH₃(g) → NH₂* + H*; crystal: Ge; face: (001)-2×1; cover of the other sites: none; site: neighbouring atoms of two dimers in one row)", "what_changes": "the site's atoms", "here": "at neighbouring atoms of two dimers in one row (bare Ge and bare Sn)"}, {"series": "dissociative adsorption, as the reaction changes (crystal: Ge; face: (001)-2×1; cover of the other sites: none; at neighbouring atoms of two dimers in one row (bare Ge and bare Sn))", "what_changes": "the reaction", "here": "NH₃(g) → NH₂* + H*"}, {"series": "dissociative adsorption, as the site changes (reaction: NH₃(g) → NH₂* + H*; crystal: Ge; face: (001)-2×1; cover of the other sites: none; site's atoms: Ge and Sn)", "what_changes": "the site", "here": "at neighbouring atoms of two dimers in one row (bare Ge and bare Sn)"}], "method": {"slab": "The slab has 7 atomic layers, and was built at the bulk's r²SCAN+rVV10 lattice constants. Its lowest two layers are held, as is the underside's ending of H. The top's reconstruction and cover were chosen, and weren't tested against others. For this record DFT relaxed all but the 64 held atoms of the slab's 144 (SnGe₁₁₁H₃₂), in a periodic cell of 16.00 by 16.00 Å at 90° (2.56 nm²) that is 25 Å high.", "dft": "Plane-wave PAW DFT in our DFT code, with a cutoff of 510 eV (around which the plane waves fade out), the single k-point (0.25, 0.25), Gaussian smearing of 0.02 eV and a dipole correction. Each gas is one molecule in a box, at the same cutoff. Structures were converged on r²SCAN+rVV10's own forces, to 0.03 eV/Å unless a doubt says otherwise, by our optimiser, in which a learned potential only chooses the next point. Each energy is then a single point with a search for lower electronic states, magnetic ones included. The values in HSE06-D3(BJ), rev-vdW-DF2 and RPBE are such single points on r²SCAN+rVV10's structures, and not those methods' own minima or saddles. RPBE has no dispersion term, so can put a state that dispersion binds, as it does a large adsorbed molecule, far too high.", "search": "Paths were searched with the potential PET-MAD (PET-MAD-S 1.6, learned from r²SCAN without spin), with D3(BJ) added. From 2 choices of reacting atoms it relaxed 95 poses with the bonds half made, tried to climb from 16 of them to saddles, and drove the bonds from 10 other starts, and found 26 paths, repeats included. The choices were of these sorts: NH₂ goes to the Ge atom and H to the Sn atom; NH₂ goes to the Sn atom and H to the Ge atom. 3 of the lowest paths were then tried in DFT. The record gives one that runs downhill from the gas if there is one, and otherwise the lowest, preferring those without side reactions. Each saddle has a negative curvature in DFT, and was followed down on both sides. A lower path, or another reaction altogether, may exist. Any barrier between the gas and the path's start wasn't searched for in DFT.", "zero_point_terms": "They are harmonic, from the vibrations of 11 atoms at and around the reacting bonds, with all the others held. Each is for r²SCAN+rVV10's own states, and needn't suit a method whose value is between others.", "warnings": "The optimiser's points go through the program's interface for dynamics, which can warn of a trajectory's energy whenever the search jumps to an unrelated structure. A real change of electronic state at a given structure shows against its single point, and is then listed as a doubt."}, "known_errors": ["This sort of step missed our check against measurements. Against 3 measured activation energies of hydrides' and HCl's sticking on Si(001) and Ge(001), with zero-point terms added and the lowest of our mechanisms for each, r²SCAN+rVV10 was off by 0.33 eV on average (98% of their mean size), and too low in each. On the same structures the error was 0.26 eV (77%) in HSE06-D3(BJ), 0.21 eV (62%) in rev-vdW-DF2, 0.19 eV (57%) in RPBE. An apparent activation energy of sticking is only a rough measure of the saddle's energy from the gas.", "In 94 random steps of this kind, a second search with two to four times the tries found a path more than 0.1 eV lower, or one with no barrier, in 6, where barriers averaged 1.0 eV. Six slower ones hadn't ended, and neither search can find a mechanism that wasn't among its routes.", "On our structures, mostly of non-metals, VASP's single points repeated 133 of r²SCAN+rVV10's barriers to 0.008 eV on average (1% of their mean size), and 159 reaction energies to 0.012 eV (1%). A finer k-mesh moved such values by under 0.01 eV on average (under 1%), and by 0.17 eV at most.", "Energies are electronic ones, extrapolated to no smearing, with no zero-point, thermal or entropy terms and no spin–orbit coupling. They hold for this slab and coverage, and the slab's size wasn't varied for this case."], "reacting_bonds": {"site_and_mechanism": "NH₂ goes to the Ge atom and H to the Sn atom", "bonds_to_form": ["N145–Ge11", "H146–Sn15"], "bonds_to_break": ["N145–H146"]}, "outcome": "One saddle was found on the path.", "values": [{"quantity": "barrier", "definition": "The energy of the saddle less that of the path's start.", "eV": {"r²SCAN+rVV10": 1.51, "HSE06-D3(BJ)": 1.67, "rev-vdW-DF2": 1.48, "RPBE": 1.55}, "agreement": "The slab's 3 methods with dispersion span 0.19 eV, or 13% of r²SCAN+rVV10's value.", "zero_point_term_to_add_eV": {"r²SCAN+rVV10": -0.21}}, {"quantity": "saddle's energy from the gas", "definition": "The energy of the saddle less that of the reactants apart. It's negative where the saddle lies below the gas's level.", "eV": {"r²SCAN+rVV10": 0.3, "HSE06-D3(BJ)": 0.49, "rev-vdW-DF2": 0.49, "RPBE": 0.92}, "agreement": "The slab's 3 methods with dispersion agree on the sign, and span 0.19 eV, or 63% of r²SCAN+rVV10's value. RPBE, without dispersion, has the same sign as r²SCAN+rVV10.", "zero_point_term_to_add_eV": {"r²SCAN+rVV10": -0.09}}, {"quantity": "reverse barrier", "definition": "The energy of the saddle less that of the path's end.", "eV": {"r²SCAN+rVV10": 0.72, "HSE06-D3(BJ)": 0.79, "rev-vdW-DF2": 0.59, "RPBE": 0.67}, "agreement": "The slab's 3 methods with dispersion span 0.20 eV, or 28% of r²SCAN+rVV10's value.", "zero_point_term_to_add_eV": {"r²SCAN+rVV10": -0.03}}, {"quantity": "adsorption energy", "definition": "The energy of the path's start less that of the reactants apart. It's negative where the gas binds. In that state Ge11–N145 formed already, though none of the step's bonds has parted. Only places near the reacting sites were searched.", "eV": {"r²SCAN+rVV10": -1.21, "HSE06-D3(BJ)": -1.18, "rev-vdW-DF2": -0.99, "RPBE": -0.63}, "agreement": "The slab's 3 methods with dispersion agree on the sign, and span 0.22 eV, or 18% of r²SCAN+rVV10's value. RPBE, without dispersion, has the same sign as r²SCAN+rVV10.", "zero_point_term_to_add_eV": {"r²SCAN+rVV10": 0.13}}, {"quantity": "reaction energy", "definition": "The energy of the path's end less that of the reactants apart. It's negative where the step releases energy. The product is the minimum in which this path ends, and may not be the lowest.", "eV": {"r²SCAN+rVV10": -0.42, "HSE06-D3(BJ)": -0.3, "rev-vdW-DF2": -0.09, "RPBE": 0.25}, "agreement": "The slab's 3 methods with dispersion agree on the sign, and span 0.33 eV, or 79% of r²SCAN+rVV10's value. RPBE, without dispersion, has the opposite sign to r²SCAN+rVV10.", "zero_point_term_to_add_eV": {"r²SCAN+rVV10": -0.06}}], "rate_constants": {"about": "log₁₀ of rates in s⁻¹ over one saddle at one site, by harmonic transition-state theory. Each takes its method's energies, and r²SCAN+rVV10's quantum vibrations of the atoms that the zero-point terms cover, with those under 50 cm⁻¹ raised to that. The spread is that of the methods with dispersion. It isn't the whole error, since tunnelling, other paths, anharmonic motion and the other atoms' entropy are left out. None is given where a barrier is too low for the theory, or from a molecule that the method binds by under 3kT. They haven't been checked against measurements, and aren't rates of growth or etching.", "tables": [{"of": "From the gas over the saddle. It's for a free site and an ideal gas at 1 Torr, and holds while adsorbed molecules mostly desorb again. None is given where they would mostly fill the site.", "rates": [{"celsius": 300, "log10_per_second": {"r²SCAN+rVV10": -0.1, "HSE06-D3(BJ)": -1.8, "rev-vdW-DF2": -1.8, "RPBE": -5.6}, "spread_in_decades": 1.7}, {"celsius": 400, "log10_per_second": {"r²SCAN+rVV10": 0.2, "HSE06-D3(BJ)": -1.2, "rev-vdW-DF2": -1.2, "RPBE": -4.4}, "spread_in_decades": 1.4}, {"celsius": 500, "log10_per_second": {"r²SCAN+rVV10": 0.5, "HSE06-D3(BJ)": -0.8, "rev-vdW-DF2": -0.8, "RPBE": -3.6}, "spread_in_decades": 1.3}]}, {"of": "From the path's start over the saddle. The molecule can desorb instead, so this doesn't rank gases by how readily they react.", "rates": [{"celsius": 300, "log10_per_second": {"r²SCAN+rVV10": 0.5, "HSE06-D3(BJ)": -0.9, "rev-vdW-DF2": 0.8, "RPBE": 0.2}, "spread_in_decades": 1.7}, {"celsius": 400, "log10_per_second": {"r²SCAN+rVV10": 2.3, "HSE06-D3(BJ)": 1.1, "rev-vdW-DF2": 2.5, "RPBE": 2.0}, "spread_in_decades": 1.4}, {"celsius": 500, "log10_per_second": {"r²SCAN+rVV10": 3.6, "HSE06-D3(BJ)": 2.5, "rev-vdW-DF2": 3.8, "RPBE": 3.3}, "spread_in_decades": 1.3}]}, {"of": "Backwards from the path's end over the saddle.", "rates": [{"celsius": 300, "log10_per_second": {"r²SCAN+rVV10": 6.2, "HSE06-D3(BJ)": 5.6, "rev-vdW-DF2": 7.4, "RPBE": 6.7}, "spread_in_decades": 1.8}, {"celsius": 400, "log10_per_second": {"r²SCAN+rVV10": 7.1, "HSE06-D3(BJ)": 6.6, "rev-vdW-DF2": 8.1, "RPBE": 7.5}, "spread_in_decades": 1.5}, {"celsius": 500, "log10_per_second": {"r²SCAN+rVV10": 7.8, "HSE06-D3(BJ)": 7.4, "rev-vdW-DF2": 8.7, "RPBE": 8.1}, "spread_in_decades": 1.3}]}]}, "states": {"about": "All of these are r²SCAN+rVV10's, unless a key names another method. An atom's number is its place in the cell, and a bonded neighbour is any atom within about 1.3 times the sum of the covalent radii, which at a saddle can be a mere contact. Energies count from the surface before the step, with any arriving gas far away. An imaginary wavenumber is from DFT's curvature along a direction that the optimiser's model gave, so its size is a lower limit. Stiff vibrations are the harmonic ones above 1300 cm⁻¹, of the atoms around the reacting bonds alone. Bader's charges are left out where their basins were doubtful, and on a slab with covalent bonds between like atoms, where their signs can mislead. Löwdin's are on another scale, and are too positive by the electrons that their orbitals miss, as their mean shows. A slab's gap and edges are those of the whole thin slab at its k-points, surface states and underside included, so they aren't the material's own. Those points omit Γ, so they can overstate even the slab's gap, and serve only to compare states. Where a molecule has no bound empty level, its LUMO is a state of its box. The dipole is the whole cell's, and is positive where its positive end is on top.", "in_order": [{"state": "the surface before the step", "is": "a minimum", "bonded_neighbours_Å": {"Ge11": "Ge23 2.43, Ge27 2.43, Ge12 2.53", "Sn15": "Ge31 2.72, Ge27 2.72, Ge16 2.75"}, "loewdin_charges_e": {"Ge11": 0.2, "Sn15": 0.09, "mean of all atoms": 0.03}, "gap_eV": {"r²SCAN+rVV10": 0.73, "HSE06-D3(BJ)": 1.08}, "band_edges_from_the_vacuum_eV": {"r²SCAN+rVV10": {"highest_filled": -5.12, "lowest_empty": -4.38}, "HSE06-D3(BJ)": {"highest_filled": -5.21, "lowest_empty": -4.13}}, "dipole_e_Å": -0.07}, {"state": "the arriving gas", "is": "a molecule of NH₃", "lengths_Å": {"N145–H146": 1.01}, "stiff_vibrations_per_cm": [1670, 1671, 3473, 3592, 3595], "bonded_neighbours_Å": {"N145": "H146 1.01, H147 1.01, H148 1.01", "H146": "N145 1.01"}, "loewdin_charges_e": {"N145": -0.82, "H146": 0.33, "mean of all atoms": 0.04}, "homo_lumo_gap_eV": {"r²SCAN+rVV10": 6.23, "HSE06-D3(BJ)": 6.76}}, {"state": "the path's start", "is": "a minimum", "energy_eV": -1.21, "lengths_Å": {"N145–Ge11": 2.12, "H146–Sn15": 3.52, "N145–H146": 1.02}, "stiff_vibrations_per_cm": [1629, 1641, 3417, 3529, 3544], "bonded_neighbours_Å": {"Ge11": "N145 2.12, Ge23 2.45, Ge27 2.45, Ge12 2.57", "Sn15": "Ge31 2.71, Ge27 2.72, Ge16 2.73", "N145": "H147 1.02, H146 1.02, H148 1.02, Ge11 2.12", "H146": "N145 1.02"}, "loewdin_charges_e": {"Ge11": 0.24, "Sn15": -0.01, "N145": -0.62, "H146": 0.36, "mean of all atoms": 0.03}, "gap_eV": {"r²SCAN+rVV10": 0.73, "HSE06-D3(BJ)": 1.08}, "dipole_e_Å": 0.41}, {"state": "the saddle", "is": "a saddle", "energy_eV": 0.3, "lengths_Å": {"N145–Ge11": 1.93, "H146–Sn15": 1.85, "N145–H146": 1.76}, "angles_deg": {"H146–N145–Ge11": 106, "N145–H146–Sn15": 140}, "imaginary_wavenumber_per_cm": 799, "stiff_vibrations_per_cm": [1546, 3467, 3567], "bonded_neighbours_Å": {"Ge11": "N145 1.93, Ge27 2.44, Ge23 2.50, Ge12 2.58", "Sn15": "H146 1.85, Ge27 2.63, Ge31 2.67, Ge16 2.67", "N145": "H147 1.01, H148 1.02, Ge11 1.93", "H146": "Sn15 1.85"}, "loewdin_charges_e": {"Ge11": 0.33, "Sn15": 0.18, "N145": -0.72, "H146": 0.06, "mean of all atoms": 0.03}, "gap_eV": {"r²SCAN+rVV10": 0.73, "HSE06-D3(BJ)": 1.08}, "dipole_e_Å": 0.17}, {"state": "the path's end", "is": "a minimum", "energy_eV": -0.42, "lengths_Å": {"N145–Ge11": 1.86, "H146–Sn15": 1.72, "N145–H146": 3.92}, "stiff_vibrations_per_cm": [1559, 1869, 3484, 3579], "bonded_neighbours_Å": {"Ge11": "N145 1.86, Ge27 2.45, Ge23 2.47, Ge12 2.58", "Sn15": "H146 1.72, Ge27 2.62, Ge31 2.62, Ge16 2.68", "N145": "H147 1.01, H148 1.01, Ge11 1.86", "H146": "Sn15 1.72"}, "loewdin_charges_e": {"Ge11": 0.39, "Sn15": 0.36, "N145": -0.81, "H146": -0.06, "mean of all atoms": 0.03}, "gap_eV": {"r²SCAN+rVV10": 0.73, "HSE06-D3(BJ)": 1.08}, "dipole_e_Å": -0.03}]}, "structures": {"about": "Positions in Å of the reacting groups and the atoms that hold them, with the vacuum along +z. The slab is periodic in its plane, so two bonded atoms may be printed a cell apart. The minima and saddles are r²SCAN+rVV10's.", "the path's start": "Ge11 8.87 7.98 15.07; Ge12 11.35 8.00 15.76; Sn15 8.57 12.00 15.97; Ge16 11.11 12.00 14.97; Ge23 8.11 5.87 14.08; Ge27 8.08 10.09 14.10; Ge31 8.07 13.93 14.13; N145 7.90 7.97 16.95; H146 8.07 8.84 17.44; H147 8.23 7.20 17.53; H148 6.89 7.87 16.83", "the saddle": "Ge11 8.86 8.12 15.28; Ge12 11.38 8.05 15.77; Sn15 8.65 11.88 15.63; Ge16 11.22 11.99 14.92; Ge23 8.09 5.99 14.23; Ge27 8.12 9.98 13.88; Ge31 8.02 14.01 14.16; N145 8.13 8.79 16.94; H146 8.28 10.54 16.86; H147 8.59 8.44 17.77; H148 7.13 8.65 17.05", "the path's end": "Ge11 8.85 7.95 15.39; Ge12 11.39 7.99 15.78; Sn15 8.68 12.00 15.49; Ge16 11.30 12.00 14.95; Ge23 8.12 5.94 14.15; Ge27 8.05 9.87 14.10; Ge31 8.04 14.09 14.05; N145 8.12 8.18 17.09; H146 8.31 12.10 17.17; H147 8.55 7.58 17.78; H148 7.12 8.02 17.13"}, "run_times": ["relaxations with the learned potential PET-MAD and D3(BJ) (144 atoms): 47 s on 8 vCPUs (AMD EPYC).", "r²SCAN+rVV10 relaxation in our DFT code, with the learned potential PET-MAD choosing the steps, 7 runs (144 to 150 atoms): 139 to 720 s each on 16 vCPUs (AMD EPYC, Intel Xeon).", "r²SCAN+rVV10 single point in our DFT code, with a search for lower electronic states, 8 runs (144 to 148 atoms): 282 to 1,952 s each on 16 vCPUs (AMD EPYC, Intel Xeon).", "search for the step's paths with the learned potential PET-MAD and D3(BJ) (148 atoms): 810 s on 16 vCPUs (AMD EPYC).", "r²SCAN+rVV10 relaxation of a molecule in our DFT code, with the learned potential PET-MAD choosing the steps (4 atoms): 12 s on 8 vCPUs (AMD EPYC).", "r²SCAN+rVV10 single point of a molecule in our DFT code, with a search for lower electronic states (4 atoms): 13 s on 8 vCPUs (AMD EPYC).", "r²SCAN+rVV10 search for saddles and their ends in our DFT code, with the learned potential PET-MAD choosing the steps (148 atoms): 1,854 s on 16 vCPUs (AMD EPYC).", "rev-vdW-DF2 single point of a molecule in our DFT code, with a search for lower electronic states (4 atoms): 10 s on 8 vCPUs (AMD EPYC).", "RPBE single point of a molecule in our DFT code, with a search for lower electronic states (4 atoms): 6 s on 8 vCPUs (AMD EPYC).", "HSE06-D3(BJ) single point of a molecule in our DFT code, with a search for lower electronic states (4 atoms): 11 s on 8 vCPUs (AMD EPYC).", "rev-vdW-DF2 single point in our DFT code, with a search for lower electronic states (144 atoms): 206 s on 16 vCPUs (AMD EPYC).", "RPBE single point in our DFT code, with a search for lower electronic states (144 atoms): 198 s on 16 vCPUs (AMD EPYC).", "HSE06-D3(BJ) single point in our DFT code, with a search for lower electronic states (144 atoms): 35 s on one H200.", "rev-vdW-DF2 single points on 3 structures in our DFT code, with a search for lower electronic states (148 atoms): 485 s on 16 vCPUs (AMD EPYC).", "RPBE single points on 3 structures in our DFT code, with a search for lower electronic states (148 atoms): 510 s on 16 vCPUs (AMD EPYC).", "HSE06-D3(BJ) single points on 3 structures in our DFT code, with a search for lower electronic states (148 atoms): 113 s on one H100.", "r²SCAN+rVV10 force constants by finite differences in our DFT code, 4 runs (144 to 148 atoms): 1,543 to 2,601 s each on 16 vCPUs (AMD EPYC, Intel Xeon 6975P-C).", "r²SCAN+rVV10 force constants by finite differences in our DFT code (4 atoms): 40 s on 8 vCPUs (AMD EPYC)."]}